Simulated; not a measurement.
{"formula": "TiTaAu4", "space_group": "P4/mmm", "property": "magnetic ground state among collinear orders", "method": {"name": "r²SCAN", "program": "dft", "known_error": "On metals with no moment on V to Ni or in an f shell in our tests, it told rightly whether a magnet has a net moment or is an antiferromagnet in 4 of 7, gave moments to 7 of 18 that have no magnetic order, and made weak magnets' moments several times too large. Its competing phases and elements may have used any of our builds. Put on one zero, their energies agreed within 0.13 meV per atom in nine of ten, but about one magnetic run in fifty ended in another state."}, "notes": ["The moments are spins alone, and a site's is that within a sphere whose radius is about 0.4 of its atom's shortest bond.", "The values with spin–orbit coupling rest on a further run, with no atom moved and the spins started along c. All the others leave it out.", "The polarisation is averaged over about 0.1 eV.", "r²SCAN can give a metal moments that are too large, or that the real one lacks, and can choose the wrong order."], "caution": "Some of these results are doubtful; see the notes after them.", "structure": {"cell": {"a": 2.964, "c": 11.8}, "sites": [["Ti", "1a", 0, 0, 0], ["Ta", "1d", 0.5, 0.5, 0.5], ["Au", "2g", 0, 0, 0.3361], ["Au", "2h", 0.5, 0.5, 0.1567]], "relaxed_in": "r²SCAN", "starting_structure": "a calculated one from the Alexandria database"}, "values": {"magnetic_order": "ferromagnetic", "kind_of_order_is_decided_in_this_method": false, "net_moment_μB_per_formula_unit": 1.06, "magnetisation_T": 0.12, "site_moments_μB": {"Ti": 0.78}, "spin_polarisation_at_fermi_level_percent": 1, "with_spin_orbit": {"sizes_of_spin_moments_μB": {"Ti": 0.75}, "net_spin_moment_μB_per_formula_unit": 1.0}, "without_it_on_the_same_k_points": {"sizes_of_spin_moments_μB": {"Ti": 0.79}, "net_spin_moment_μB_per_formula_unit": 1.06}, "list_of_orders": [{"order": "parallel spins", "energy_meV_per_magnetic_atom": 0}, {"order": "spins opposed in none of the Ti–Ti pairs at 2.97 Å, none at 4.21 Å and all at 11.72 Å", "energy_meV_per_magnetic_atom": 1.1}, {"order": "spins opposed in 1/4 of the Ti–Ti pairs at 2.97 Å, half at 4.21 Å and none at 11.72 Å", "energy_meV_per_magnetic_atom": 15.0}, {"order": "spins opposed in half of the Ti–Ti pairs at 2.97 Å, half at 4.21 Å and none at 11.72 Å", "energy_meV_per_magnetic_atom": 36}, {"order": "spins opposed in all of the Ti–Ti pairs at 2.97 Å, none at 4.21 Å and none at 11.72 Å (0.2 μB on Ti)", "energy_meV_per_magnetic_atom": 119}]}, "ground_state": {"method": "r²SCAN", "program": "dft", "energy_above_hull_meV_per_atom": 69}, "notes_on_the_results": {"notes": ["By their coarse meshes of k-points, the list's energies can be several meV off.", "The magnetic order is undecided, since the lowest states are too close to rank with confidence. One of them has opposed spins and no net moment, and the values are for another.", "This is the lowest state found from nine collinear starts. The list's distances and energies, per Ti, are from rougher runs with fewer k-points, on the structure relaxed from parallel spins. With the two compared states relaxed and with the full k-points, the best other state lies within 0.1 meV per Ti of it. The list leaves out further states, from +62 up."]}}